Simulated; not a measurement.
{"formula": "LaZn5", "space_group": "Cmmm", "property": "electric field gradients and quadrupole couplings", "method": {"name": "r²SCAN", "program": "dft", "known_error": "In our tests on 74 crystals, 83 quadrupole couplings of various elements lay typically 10% from the measured ones, and within 25% four times in five, though small ones can be far off."}, "notes": ["The gradients are for atoms at rest. Vzz is the tensor's principal value of largest size. A coupling is the size of eQVzz/h, for the isotope's tabulated quadrupole moment Q (Stone, IAEA, INDC(NDS)-0833, 2021). A site's number counts its element's sites in the structure's order."], "caution": "Some of these results are doubtful; see the notes after them.", "structure": {"cell": {"a": 5.128, "b": 9.814, "c": 4.536}, "sites": [["La", "2a", 0, 0, 0], ["Zn", "2c", 0.5, 0, 0.5], ["Zn", "4i", 0, 0.3292, 0], ["Zn", "4j", 0, 0.2255, 0.5]], "relaxed_in": "r²SCAN", "starting_structure": "a guess, made by putting other elements into a known structure and scaling its cell"}, "values": {"sites": {"La": {"Vzz_1e21_V_per_m2": 5.18, "asymmetry": 0.47, "Vzz_axis": "along a", "isotope": "139La", "quadrupole_coupling_size_MHz": 25.8, "highest_NQR_line_MHz": 5.4}, "Zn1": {"Vzz_1e21_V_per_m2": 3.89, "asymmetry": 0.45, "isotope": "67Zn", "quadrupole_coupling_size_MHz": 11.5, "highest_NQR_line_MHz": 3.32}, "Zn2": {"Vzz_1e21_V_per_m2": 4.51, "asymmetry": 0.65, "isotope": "67Zn", "quadrupole_coupling_size_MHz": 13.3, "highest_NQR_line_MHz": 3.72}, "Zn3": {"Vzz_1e21_V_per_m2": 2.4, "asymmetry": 0.4, "isotope": "67Zn", "quadrupole_coupling_size_MHz": 7.07, "highest_NQR_line_MHz": 2.06}}}, "ground_state": {"method": "r²SCAN", "program": "dft", "energy_above_hull_meV_per_atom": 248, "magnetic_order": "none"}, "notes_on_the_results": {"notes": ["At Zn1, Zn2 and Zn3, a coarser mesh of k-points may change the gradient by up to a quarter, or by 0.04 × 10²¹ V/m² where it is small.", "The remaining notes are on the crystal's structure and ground state.", "The crystal's relaxation moved far from the starting structure.", "Another structure of this formula, a measured one (COD 2233312) in space group P6/mmm, lies 247 meV per atom below the crystal."]}, "run_times": {"this_property": ["r²SCAN single point with electric field gradients, 2 runs (6 atoms): 12 s (1,760 k-points) and 32 s (3,456 k-points) on 16 vCPUs (Intel Xeon)."]}}